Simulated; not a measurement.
{"formula": "ZnB2C8N8", "space_group": "P-3m1", "property": "electronic permittivity and Born charges", "method": {"name": "HSE06 perturbation theory, with the ions held, on the structure from r²SCAN+rVV10", "program": "dft", "known_error": "In our tests of HSE06 on 19 crystals without moments, the electronic permittivity was typically 2% from the measured one, and at worst 35% too low."}, "notes": ["The indices and the reflectance, at normal incidence, hold well below the gap and above the vibrations, and the polarisability is by Clausius and Mossotti's relation. A single permittivity is a mean over directions, and the single index and the reflectance follow from the mean electronic permittivity. The principal indices are listed lowest first, and the birefringence is their spread.", "Tensors have x along a and y in the plane of a and b, and a Born tensor is that of the atom at its site's listed position, with a row for each direction of the field. An element's sites are numbered in the structure's order.", "The structure's stability wasn't tested in HSE06.", "The remaining notes are on the crystal's structure and ground state.", "The gap in r²SCAN+rVV10 is typically 20 to 30% too narrow, by our tests."], "values": {"electronic_permittivity": 2.41, "refractive_index": 1.55, "principal_refractive_indices": [1.55, 1.55, 1.561], "birefringence": 0.011, "reflectance_below_the_gap": 0.047, "electronic_polarisability_Å3_per_formula_unit": 21.7, "electronic_permittivity_tensor": [[2.4, 0, 0], [0, 2.4, 0], [0, 0, 2.44]], "born_charges_e": [{"site": "Zn", "mean": 2.71, "tensor": [[2.9, 0, 0], [0, 2.9, 0], [0, 0, 2.33]]}, {"site": "B", "mean": 1.12, "tensor": [[1.1, 0, 0], [0, 1.1, 0], [0, 0, 1.16]]}, {"site": "C1", "mean": -0.18, "tensor": [[-0.09, 0, 0], [0, -0.09, 0], [0, 0, -0.35]]}, {"site": "C2", "mean": 0.02, "tensor": [[0.02, -0.01, -0.08], [-0.01, 0.01, 0.04], [-0.09, 0.05, 0.03]]}, {"site": "N1", "mean": -0.41, "tensor": [[-0.38, 0, 0], [0, -0.38, 0], [0, 0, -0.46]]}, {"site": "N2", "mean": -0.65, "tensor": [[-0.82, 0.2, -0.22], [0.2, -0.59, 0.13], [-0.15, 0.09, -0.54]]}]}, "structure": {"cell": {"a": 7.463, "c": 5.876}, "sites": [["Zn", "1a", 0, 0, 0], ["B", "2d", "1/3", "2/3", 0.3631], ["C", "2d", "1/3", "2/3", 0.6319], ["C", "6i", 0.2181, 0.7819, 0.2711], ["N", "2d", "1/3", "2/3", 0.828], ["N", "6i", 0.1347, 0.8653, 0.2042]], "relaxed_in": "r²SCAN+rVV10", "starting_structure": "a calculated one from the Materials Project"}, "ground_state": {"method": "r²SCAN+rVV10", "program": "dft", "energy_above_hull_meV_per_atom": 556, "magnetic_order": "none"}, "run_times": {"this_property": ["HSE06 single point (19 atoms, 9 k-points): 9 s on 16 vCPUs (Intel Xeon).", "HSE06 DFPT permittivity and Born charges with their ground state (19 atoms, 9 k-points, further k-points of its own for the field's response): 33 s on 16 vCPUs (Intel Xeon).", "Together these used 11 vCPU-minutes."]}}